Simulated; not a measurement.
{"formula": "Y2ScAg2", "space_group": "P4/mbm", "property": "orbital make-up of the electronic states", "method": {"name": "r²SCAN, with Löwdin's projections of the states", "program": "our DFT code", "known_error": "In our tests on 61 crystals, our DFT code and VASP agreed within 0.05 eV on a centre and 1 point on a share nine times in ten, but another choice of orbitals often changes a share by 10 to 60% of itself, and typically moves a centre by 0.1 eV, or by 0.3 for an early metal's d and 0.7 for a metal's p."}, "notes": ["Our DFT code projects the states on free atoms' orbitals, made orthogonal by Löwdin's method, and our own script averages over energy, so counts and shares are approximate.", "A shell's centre is the mean energy of the middle 80% of its filled states, over all its element's atoms, and its marks are the means around their 10% and 90% points. Its count includes its share of the bonds, so a formally empty shell has one too.", "Energies are from the Fermi level, and states are counted down to −12 eV, or −17 for Y 4d and Sc 3d. A shell may have gaps between its marks, so its centre is a mean and needn't be a level. Weight in a distant band can pull a mark far out, and the centre too.", "Densities of states are of both spins, and are converged to about 5%, except beside narrow peaks and in dips. Those at the Fermi level are averaged over about 0.1 eV, so beside a steep edge they take in its tail.", "The rest of the states lies in shells that aren't named, such as most elements' outer s, or in no orbital, as between the atoms. Most metals' empty p shells aren't projected on, so their neighbours' counts and shares take in part of that weight.", "The d shells of Y and Sc are wide enough to take in part of the neighbours' states, so their weight in the filled states and at the Fermi level can be too high.", "The remaining notes are on the crystal's structure and ground state.", "r²SCAN can give a metal moments that are too large, or that the real one lacks, and can choose the wrong order."], "caution": "The crystal's structure or ground state is in some doubt; see the notes after the results.", "values": {"filled_shells": {"Y 4d": {"electrons_per_atom": 2.2, "centre_eV": -1.63, "lower_mark_eV": -5.1, "upper_mark_eV": -0.2}, "Sc 3d": {"electrons_per_atom": 1.6, "centre_eV": -0.86, "lower_mark_eV": -3.4, "upper_mark_eV": -0.1}, "Ag 4d": {"electrons_per_atom": 9.7, "centre_eV": -5.39, "lower_mark_eV": -5.8, "upper_mark_eV": -5.0}}, "states_at_the_fermi_level_per_eV_per_atom": 0.97, "mean_states_per_eV_per_atom_in_ranges_from_the_fermi_level": {"−1.5 to 0 eV": 0.7, "−0.3 to 0 eV": 1.13, "0 to 0.3 eV": 1.18, "0 to 1.5 eV": 1.23}, "shares_at_the_fermi_level_percent": {"Y 4d": 48, "Sc 3d": 28, "Ag 4d": 2, "the rest": 23}, "states_at_the_fermi_level_per_eV_per_atom_of_its_element": {"Y 4d": 1.15, "Sc 3d": 1.33, "Ag 4d": 0.042}}, "structure": {"cell": {"a": 8.105, "c": 3.791}, "sites": [["Y", "4g", 0.168, 0.668, 0], ["Sc", "2b", 0, 0, 0.5], ["Ag", "4h", 0.3713, 0.8713, 0.5]], "relaxed_in": "r²SCAN", "starting_structure": "a calculated one from the Alexandria database"}, "ground_state": {"method": "r²SCAN", "program": "our DFT code", "energy_above_hull_meV_per_atom": 62, "magnetic_order": "ferromagnetic", "kind_of_order_is_decided_in_this_method": false}, "notes_on_the_results": {"notes": ["Within 1.5 eV of the Fermi level the density of states, per eV and atom and averaged over about 0.1 eV, is highest (1.53) at +0.90 eV. Within 1.5 eV of the Fermi level it is lowest (0.33) at the lower end of that range.", "The remaining notes are on the crystal's structure and ground state.", "The magnetic order is undecided, since the lowest states are too close to rank with confidence."]}, "run_times": {"this_property": ["Our DFT code, r²SCAN single point with density of states (10 atoms, 225 k-points, 1,088-point k-mesh for the density of states, spin-polarised): 48 s on 16 vCPUs (AMD EPYC)."]}}